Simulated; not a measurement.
{"formula": "Ga3BN4", "space_group": "Cm", "property": "vacancy", "of": {"defect": "B vacancy", "charge": 0}, "method": {"name": "r²SCAN supercell, relaxed in a fixed cell", "program": "dft", "known_error": "In 25 pure metals the vacancy's energy was 0.3 eV from the measured one on average and up to 1.1 eV off, and five vacancies other than O's in compounds with a gap were 0.2 to 1.1 eV too low; no alloy or metallic compound was checked, and of magnetic compounds only two oxides, whose O vacancies were 0.3 and 0.9 eV too high."}, "notes": ["Only the neutral defect was calculated, though in a crystal with a gap a charged one may cost less.", "The remaining notes are on the crystal's structure and ground state.", "The gap in r²SCAN is typically 20 to 30% too narrow, by our tests."], "caution": "The crystal's structure or ground state is in some doubt; see the notes after the results.", "values": {"formation_energy_with_its_atom_put_in_its_element_eV": null, "element_as": null, "change_of_net_moment_muB": null}, "structure": {"cell": {"a": 11.122, "b": 3.045, "c": 5.264, "beta": 117}, "sites": [["Ga", "2a", 0, 0, 0], ["Ga", "2a", 0.2404, 0, 0.5795], ["Ga", "2a", 0.4822, 0, 0.4809], ["B", "2a", 0.7351, 0, 0.0501], ["N", "2a", 0.0517, 0, 0.3894], ["N", "2a", 0.2871, 0, 0.256], ["N", "2a", 0.5748, 0, 0.8993], ["N", "2a", 0.8011, 0, 0.8373]], "relaxed_in": "r²SCAN", "starting_structure": "an ordered model of a disordered alloy, made by putting other elements into a structure from the Materials Project or the Crystallography Open Database and relaxing it with the learned potential PET-OMat"}, "ground_state": {"method": "r²SCAN", "program": "dft", "energy_above_hull_meV_per_atom": 271, "magnetic_order": "none"}, "notes_on_the_results": {"notes": ["Its energy isn't settled. Of the 47 atoms over 5.0 Å away, it moves 5 by more than the 0.5 Å that is allowed. The largest such move is N's 0.59 Å, so the supercell may be too small for it, or the crystal unstable. The crystal itself has a lower form, into which the defect lets it relax. With the atom put back, the supercell of 96 atoms relaxes to 18 meV per atom under the crystal, or 1.71 eV in all. There N has moved furthest, by 0.63 Å, and to within 0.1 Å the space group is P1. In a supercell of 96 atoms that repeats every 10.5 Å, the calculation gave 4.40 eV for the vacancy, against α-rhombohedral B (space group R-3m). The vacancy is set against the supercell relaxed without it, which lies 1.71 eV under the undistorted crystal. The cell's net moment changed by 1.00 μB. A lone vacancy's energy in this crystal may be very different, so nothing here counts as a value. A learned potential (PET-OMat) finds the crystal itself ready to distort, as DFT does, so DFT started from the undistorted crystal. There was no general search for other minima, and one may be lower. Four further starting structures for DFT had a new bond between two of the vacancy's anions. One of those gave the lowest form, though those anions moved apart again. Its lead over the other forms may include the crystal's own gain.", "The remaining notes are on the crystal's structure and ground state.", "Another structure of this formula, one from the Materials Project in space group P-43m, lies 45 meV per atom below the crystal."]}, "run_times": {"this_property": ["The learned potential PET-OMat, relaxations of a supercell with a vacancy (95 atoms, 1 defect position): 2.2 min on 16 vCPUs (AMD EPYC).", "r²SCAN relaxation in a fixed cell, 6 runs (9 k-points): from 52 s (96 atoms, 11 steps) to 2.4 min (95 atoms, spin-polarised, 9 steps) on 16 vCPUs, summing to 10 min.", "r²SCAN relaxation in a fixed cell, 4 runs (95 atoms, 9 k-points): from 5 s (spin-polarised, 5 steps) to 8 s (16 steps) on one H100 GPU, summing to 25 s.", "r²SCAN relaxation in a fixed cell (95 atoms, 9 k-points, 11 steps): 2.7 min on 4 vCPUs (AMD EPYC 9R45).", "r²SCAN single point, 5 runs (95 atoms, spin-polarised): from 56 s to 2.6 min (both of those: 9 k-points) on 16 vCPUs, summing to 7.8 min.", "r²SCAN single point, 9 runs: from 8 s (8 atoms, 108 k-points) to 3.8 min (95 atoms, 9 k-points, spin-polarised) on 4 vCPUs, summing to 18 min.", "Together these used 6.7 vCPU-hours and 25 s of an H100.", "Its runs, timed or not, include those on the perfect crystal, but not any shared ones behind its element's energy."]}}